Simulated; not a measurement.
{"formula": "BaZnO2", "space_group": "P3_121", "property": "point defect", "of": {"defect": "interstitial Zn"}, "method": {"name": "HSE06 supercell at one k-point, with the atoms held where r²SCAN left them after a search in PBEsol, and corrected for its size", "program": "VASP 6.6.1, with our DFT code for the band gap and the permittivities, and pydefect 0.10.1 for the correction", "known_error": "This sort of defect wasn't checked systematically, but donors' levels deeper than 0.1 eV were 0.3 eV from measured ones on average, and anion vacancies' 0.5 eV."}, "notes": ["Charges from +2 to 0 were calculated, in a supercell of 72 atoms whose images lie 10.2 Å apart. There, at one mean-value k-point, away from Γ, VASP relaxed six defect structures with PBEsol, and then, with r²SCAN, the best at each charge that the defect held. A relaxation stops, often at its first step in the second functional, once it is predicted to gain under 4 meV more in the first or 8 meV in the second, and that gain is counted. One that runs out of steps may have up to 50 meV left. The size correction (after Kumagai and Oba) uses a static permittivity of 13.2 to 14.4 by axis.", "Only its likeliest places were calculated, so a lower one may have been missed. Only the nearest neighbours are listed, so longer bonds may be left out.", "The remaining notes are on the crystal's structure and ground state.", "The gap in r²SCAN is typically 20 to 30% too narrow, by our tests."], "caution": "Some of these results are doubtful; see the notes after them.", "structure": {"cell": {"a": 5.88, "c": 6.729}, "sites": [["Ba", "3a", 0.3458, 0, "1/3"], ["Zn", "3b", 0.4162, 0, "5/6"], ["O", "6c", 0.1269, 0.7035, 0.9592]], "relaxed_in": "r²SCAN", "starting_structure": "a measured one from the Crystallography Open Database"}, "values": {"host_band_gap_eV": 3.94, "stable_charges": [2, 0], "further_charges_may_be_stable": true, "transition_levels": [{"charges": "+2/0", "above_valence_band_eV": 2.98, "below_conduction_band_eV": 0.96}]}, "ground_state": {"method": "r²SCAN", "program": "our DFT code", "energy_above_hull_meV_per_atom": 0, "magnetic_order": "none"}, "notes_on_the_results": {"notes": ["VASP then ran HSE06 on four of the defect's structures and on the perfect cell, with the atoms held. Those are the states that were stable in r²SCAN or might become so, and the hybrid hasn't tested any other charge. The valence-band top is the perfect cell's highest level, moved by r²SCAN's step from its k-point to the true top, and the gap of 3.9 eV is HSE06's by our DFT code.", "As the Fermi level rises through the gap, the defect's charge goes from +2 to 0. (+2/0) lies 2.98 eV above the valence-band top and 0.96 eV below the conduction-band bottom. It takes more than one electron at once (negative U), and there the charge +1 lies 0.60 eV higher. No negative state was found to be stable in the gap.", "Counting from the valence-band top, the study from r²SCAN's energies, in the same gap, has (+2/0) at 2.90 eV.", "At a charge of +2, it has 4 O at 2.02 to 2.06 Å. At a charge of 0, it has 2 O at 2.15 to 2.18 Å and 2 Zn at 2.41 to 2.58 Å.", "No run was made at a negative charge, since the search stops where PBEsol shows no level of the defect's own for more electrons, so such a state isn't ruled out.", "HSE06 often makes so wide a gap too narrow, by a few tenths of an eV or, in the widest, by over 2 eV, so levels may lie further from one edge or both than is given, and one just inside the true gap may be missed."]}, "run_times": {"this_property": ["Our DFT code, r²SCAN single point (12 atoms, 4×4×4 k-mesh): 11 s on 4 vCPUs (Intel Xeon Platinum 8488C).", "Our DFT code, HSE06 single point with band energies (12 atoms, 4×4×4 k-mesh, bands at 1 k-point): 26 s on 16 vCPUs (AMD EPYC).", "Our DFT code, r²SCAN single point with band energies (12 atoms, 5×5×5 k-mesh, bands at 4 k-points): 8 s on 4 vCPUs (AMD EPYC 9R45).", "Our DFT code, r²SCAN DFPT Γ-point phonons, permittivity and Born charges with their ground state (12 atoms, 100 k-points, 100-point k-mesh for the density and further k-points of its own for the field's response): 86 s on 4 vCPUs (AMD EPYC 9R45).", "pydefect, finite-size charge corrections, 13 runs: 2 to 4 s each on 4 vCPUs, summing to 33 s.", "Its runs, timed or not, include those on the perfect crystal, and the semilocal search for the defect's structures."]}}